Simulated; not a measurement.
{"formula": "EuPb2P2", "space_group": "R-3m", "property": "band gap", "method": {"name": "HSE06, without phonons or spin–orbit coupling", "program": "dft", "known_error": "In our tests HSE06 closed several narrow gaps, of up to 0.3 eV, and an optical one of 0.75 eV. A zero can also be false where the real crystal has a lower symmetry."}, "notes": ["The run keeps the crystal's symmetry, so it could miss a gap that needs orbitals or charges to order.", "The remaining notes are on the crystal's structure and ground state.", "r²SCAN can make the volume of a compound of divalent Eu 5% too small."], "caution": "The crystal's structure or ground state is in some doubt; see the notes after the results.", "structure": {"cell": {"a": 4.155, "c": 27.566}, "sites": [["Eu", "3a", 0, 0, 0], ["Pb", "6c", 0, 0, 0.2186], ["P", "6c", 0, 0, 0.3969]], "relaxed_in": "r²SCAN+rVV10", "starting_structure": "a calculated one from the Alexandria database"}, "values": {"band_gap_eV": 0.0}, "ground_state": {"method": "r²SCAN+rVV10", "program": "dft", "energy_above_hull_meV_per_atom": 0, "band_gap_eV": 0.0, "band_gap_with_spin_orbit_eV": 0.0, "magnetic_order": "ferromagnetic", "kind_of_order_is_decided_in_this_method": false}, "notes_on_the_results": {"notes": ["The bands touch, cross or nearly do, so any gap is under 0.05 eV.", "The band edges aren't followed once the gap has closed, so how far the bands overlap or have crossed is unknown.", "It isn't counted as a half-metal in HSE06: the minority spin has a gap of 0.28 eV, but the Fermi level lies at or beyond its upper edge.", "The remaining notes are on the crystal's structure and ground state.", "The magnetic order is undecided, since the lowest states are too close to rank with confidence.", "r²SCAN puts europium's filled 4f states too high, which often closes a gap, and then makes its magnetic order unreliable. In that functional the crystal's electrons nearly fill whole bands, so the real one may well be a semiconductor.", "Spin–orbit coupling takes the ground state's density of states at the Fermi level from 0.08 to 0.14 per eV per atom.", "r²SCAN+rVV10 can choose the wrong magnetic order in a metal."]}, "run_times": {"this_property": ["HSE06 single point with band energies, 2 runs (5 atoms, 121 k-points, bands at 10 k-points, spin-polarised): 40 to 59 s each on 16 vCPUs (Intel Xeon).", "PBEsol+U single point, 2 runs (5 atoms, 25 k-points, spin-polarised): 4 to 7 s each on 4 vCPUs (Intel Xeon).", "PBEsol+U search for the lowest filling of the orbitals (5 atoms, 25 k-points, spin-polarised, light settings): 4 s on 4 vCPUs (Intel Xeon).", "Together these used 27 vCPU-minutes."]}}